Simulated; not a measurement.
{"formula": "FeCoNi6", "space_group": "P4/mmm", "property": "magnetic ground state among collinear orders", "method": {"name": "r²SCAN", "program": "dft", "known_error": "On metals of V to Ni other than oxides and halides in our tests, it told rightly whether a magnet has a net moment or is an antiferromagnet in 82 of 96, made strong magnets' net moments 14% too large on average, and gave moments to 13 of 22 that have no magnetic order. Its competing phases and elements may have used any of our builds. Put on one zero, their energies agreed within 0.13 meV per atom in nine of ten, but about one magnetic run in fifty ended in another state."}, "notes": ["The moments are spins alone, and a site's is that within a sphere whose radius is about 0.4 of its atom's shortest bond.", "A label such as Ni1 counts that element's sites, in the structure's order.", "Moments that are too large can reverse the polarisation's sign, as they do in iron.", "r²SCAN puts the magnetic metals Cr, Fe and Co too low in energy beside many of their compounds, so one that has been made can seem unstable, most of all where that element is among its competing phases.", "In our tests r²SCAN made most magnetic metals' net moments too large, a few by over half. A weak moment can be several times too large, and even a large one may not be real."], "caution": "Some of these results are doubtful; see the notes after them.", "structure": {"cell": {"a": 4.968, "c": 3.489}, "sites": [["Fe", "1a", 0, 0, 0], ["Co", "1c", 0.5, 0.5, 0], ["Ni", "2f", 0, 0.5, 0], ["Ni", "4k", 0.251, 0.251, 0.5]], "relaxed_in": "r²SCAN", "starting_structure": "a calculated one from the Alexandria database"}, "values": {"magnetic_order": "ferromagnetic", "kind_of_order_is_decided_in_this_method": true, "net_moment_μB_per_formula_unit": 9.48, "magnetisation_T": 1.28, "site_moments_μB": {"Fe": 3.17, "Co": 2.09, "Ni1": 0.79, "Ni2": 0.8}, "spin_polarisation_at_fermi_level_percent": -69, "list_of_orders": [{"order": "parallel spins", "energy_meV_per_magnetic_atom": 0}, {"order": "spins opposed in half of the Fe–Fe pairs at 3.50 Å, half of the Co–Co pairs at 3.50 Å, none of the Co–Fe pairs at 3.51 Å and none of the Fe–Fe pairs at 4.96 Å", "energy_meV_per_magnetic_atom": 49}, {"order": "spins opposed in all of the Fe–Fe pairs at 3.50 Å, none of the Co–Co pairs at 3.50 Å, half of the Co–Fe pairs at 3.51 Å and all of the Fe–Fe pairs at 4.96 Å", "energy_meV_per_magnetic_atom": 61}, {"order": "Co opposed to Fe (spins opposed in none of the Fe–Fe pairs at 3.50 Å, none of the Co–Co pairs at 3.50 Å, all of the Co–Fe pairs at 3.51 Å and none of the Fe–Fe pairs at 4.96 Å)", "energy_meV_per_magnetic_atom": 100}]}, "ground_state": {"method": "r²SCAN", "program": "dft", "energy_above_hull_meV_per_atom": 18}, "notes_on_the_results": {"notes": ["By their coarse meshes of k-points, the list's energies can be several meV off.", "The polarisation is averaged over about 0.1 eV, and is negative since it favours the minority spin.", "This is the lowest state found from 13 collinear starts. The list's distances and energies, per Fe or Co or Ni atom, are from rougher runs with fewer k-points, on the structure relaxed from parallel spins. With the two compared states relaxed and with the full k-points, the best other state of short period (spins opposed in none of the Fe–Fe pairs at 3.50 Å, none of Co–Co at 3.50 Å, half of Co–Fe at 3.51 Å and half of Fe–Fe at 4.96 Å) lies 65 meV per Fe or Co or Ni atom higher. An order that turns over less often, as with two layers up and two down, or unevenly, as with one spin in four, lies closer to parallel spins, at +49 meV per Fe or Co or Ni atom in the rougher runs, but isn't counted as the best other state. At least one more order whose period is longer than the shortest in its direction lies closer too, and isn't counted either. The list leaves out further states, from +67 up."]}}